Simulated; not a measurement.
{"conductor": "OsAl (CsCl type)", "space_group": "Pm-3m (221)", "shape": "a free-standing wire along [100]", "atoms_in_the_bare_cut's_repeat": "Al8Os8", "nominal_diameter_nm_at_r²SCAN's_lattice": 0.96, "series": ["The wires of OsAl (CsCl type) along [100]"], "about": "The ballistic conductance counts the channels that are open along the current, with the atoms at rest. It's the most that this perfect periodic structure could pass, with ideal contacts, and isn't a resistivity: a real line conducts far less once it's longer than a mean free path, and roughness can scatter its surface's states most.", "method": "Plane-wave PAW DFT in VASP, in r²SCAN, PBEsol, RPBE and PBEsol+SOC, at 450 eV, with the datasets Al and Os, about 11 Å of vacuum and no dipole correction. The structure is r²SCAN's, and in PBEsol and RPBE it's scaled evenly to that method's own bulk volume, without being relaxed again. PBEsol+SOC adds spin–orbit coupling to PBEsol's converged potential, without further self-consistency. The self-consistent run, which gives the work function, has a Gaussian smearing of 0.06 eV, and k-points that span 60 Å or more. In its fixed potential we took the bands and their slopes at 59 k-points in r²SCAN, on a mesh that is 3 times as fine near the Fermi level. Our own script then continued each level linearly across its cell of that mesh, found the chemical potential at 300 K, and averaged the number of open channels over the electrons' energies. The bulk's values are calculated likewise, along the same direction. The nominal diameter and cross-section are those of a cylinder that holds the conductor's atoms at the bulk's mean volume for an atom. The excess energy is at 0 K, over as much of the bulk crystal as its atoms make. 1 fΩ m² is 10⁻¹⁵ Ω m², and one quantum is 77.5 µS.", "structure_found_by": "Of the round cuts of about this diameter through the crystal, we took the one that breaks the fewest bonds for its girth and keeps near the formula, by a count of bonds and not by DFT. It keeps r²SCAN's bulk lattice along its axis, in the shortest repeat. PBEsol relaxed all its atoms, both as cut and from a shaken start with no symmetry. The shaken one ended no lower, to within 6 meV, so r²SCAN then relaxed the other. Longer repeats and other packings weren't searched, so it needn't be the lowest form, and a real wire might reconstruct or break up. r²SCAN's relaxation has 0.1 eV of smearing, and k-points that span 80 Å or more. With those it also tried a start with parallel moments and one with mixed signs. No moment of 0.1 μB stayed that lowers the cell by 3 meV, so the final runs start with no spin. r²SCAN was also searched again with its final run's settings, from parallel and mixed moments, and the lowest settled state is taken if it's over 3 meV lower, in that method alone and with no further relaxation.", "tests": "Our sums gave free electrons' exact conductance within 1% in one, two and three dimensions, but they can miscount at a node or a small gap, usually upwards, unless the mesh there is very fine. Several metals' bulk conductances are within about 1% of those that a second code, our DFT code, gave by another method, and CoSi's and CuAl2's within 3%. A finer mesh moved most tested bulks' by at most about 1%. In six wires, of Cu, Ru, Mo, NiAl, CoSi and NbAs, a cutoff of 600 eV, 5 Å more vacuum or denser k-points in the self-consistent run moved r²SCAN's conductance by at most 1.3%, its excess energy by 0.2% and its work function by 0.09 eV (2%). Two other settings matter more. ", "lab_check": "The conductance hasn't been checked against measurements. The work functions missed our check, on 24 clean faces of ten elements, in films of 1.5 nm or more, against Derry, Kern and Worth's recommended values (as arXiv:1902.07811 quotes them). On average r²SCAN's were 0.28 eV (5.9%) off, PBEsol's 0.20 eV (4.2%) and RPBE's 0.41 eV (8.7%), mostly too low, where our mark was 5%. Their changes between faces were 38 to 43% off, against a mark of 35%, though about 89% had the right sign.", "doubts": ["Some of these results are doubtful; see the notes after them."], "results": {"r²SCAN": {"ballistic_conductance_along": {"[100]": {"in_quanta_of_2e2_over_h": 11.0, "per_area_of_the_cross_section_per_fOhm_m2": 1.18, "the_bulk's_per_fOhm_m2": 1.26, "over_the_bulk's": 0.942, "quanta_with_the_chemical_potential_shifted_by_eV": {"-0.2": 6.05, "-0.1": 8.61, "+0.1": 10.2, "+0.2": 7.29}, "conductivity_over_the_bulk's_if_all_states_had_one_lifetime": 0.541}}, "density_of_states_at_the_chemical_potential_per_eV_and_atom_of_the_conductor": 0.801, "the_bulk's_density_of_states": 0.623, "work_function_eV": 4.21, "excess_energy_eV_per_atom": 1.018, "excess_energy_per_nominal_surface_J_m2": 2.9}, "PBEsol": {"lengths_scaled_by": 0.9991, "ballistic_conductance_along": {"[100]": {"in_quanta_of_2e2_over_h": 11.2, "per_area_of_the_cross_section_per_fOhm_m2": 1.21, "the_bulk's_per_fOhm_m2": 1.27, "over_the_bulk's": 0.96, "quanta_with_the_chemical_potential_shifted_by_eV": {"-0.2": 6.04, "-0.1": 8.55, "+0.1": 10.4, "+0.2": 7.63}, "conductivity_over_the_bulk's_if_all_states_had_one_lifetime": 0.539}}, "density_of_states_at_the_chemical_potential_per_eV_and_atom_of_the_conductor": 0.868, "the_bulk's_density_of_states": 0.643, "work_function_eV": 4.25, "excess_energy_eV_per_atom": 1.029, "excess_energy_per_nominal_surface_J_m2": 2.93}, "RPBE": {"lengths_scaled_by": 1.0117, "ballistic_conductance_along": {"[100]": {"in_quanta_of_2e2_over_h": 11.1, "per_area_of_the_cross_section_per_fOhm_m2": 1.17, "the_bulk's_per_fOhm_m2": 1.23, "over_the_bulk's": 0.949, "quanta_with_the_chemical_potential_shifted_by_eV": {"-0.2": 6.15, "-0.1": 8.45, "+0.1": 10.1, "+0.2": 7.45}, "conductivity_over_the_bulk's_if_all_states_had_one_lifetime": 0.536}}, "density_of_states_at_the_chemical_potential_per_eV_and_atom_of_the_conductor": 0.891, "the_bulk's_density_of_states": 0.683, "work_function_eV": 4.1, "excess_energy_eV_per_atom": 0.879, "excess_energy_per_nominal_surface_J_m2": 2.44}, "PBEsol+SOC": {"lengths_scaled_by": 0.9991, "ballistic_conductance_along": {"[100]": {"in_quanta_of_2e2_over_h": 8.74, "per_area_of_the_cross_section_per_fOhm_m2": 0.944, "the_bulk's_per_fOhm_m2": 1.21, "over_the_bulk's": 0.778, "quanta_with_the_chemical_potential_shifted_by_eV": {"-0.2": 6.17, "-0.1": 6.56, "+0.1": 7.53, "+0.2": 7.28}, "conductivity_over_the_bulk's_if_all_states_had_one_lifetime": 0.428}}, "density_of_states_at_the_chemical_potential_per_eV_and_atom_of_the_conductor": 0.882, "the_bulk's_density_of_states": 0.63}}, "agreement_on_the_conductance_per_area": {"[100]": {"range_across_methods_as_percent_of_their_mean": 24, "it_is": "below the bulk's in every method"}}, "inside_the_wire": {"about": "In r²SCAN. The shares of the conductance along [100] weigh each state by its projections on the atoms' spheres, which favour d orbitals.", "a_bond_joins_atoms_of_the_ideal_cut_within_A": 3.12, "percent_of_the_bulk's_bonds_lost": 27, "mean_change_in_a_bond's_length_percent": 1.4, "widest_distance_across_between_nuclei_A": 8.3, "percent_of_atoms_that_lost_a_bond": 75, "percent_of_the_conductance_on_those": 71}, "structure_in_r²SCAN": {"repeat_A": [[2.9976, 0.0, 0.0]], "currents'_directions": {"[100]": [1.0, 0.0, 0.0]}, "atoms_A": [["Al", 0.0, 5.0, 7.325], ["Os", 1.499, 3.13, 8.66], ["Os", 1.499, 6.87, 8.66], ["Al", 0.0, 5.0, 9.996], ["Os", 1.499, 3.461, 5.936], ["Os", 1.499, 6.539, 5.936], ["Al", 0.0, 8.387, 6.692], ["Al", 0.0, 1.613, 6.692], ["Al", 0.0, 8.387, 10.629], ["Al", 0.0, 1.613, 10.629], ["Os", 1.499, 3.46, 11.384], ["Os", 1.499, 6.54, 11.385], ["Al", 0.0, 5.0, 4.609], ["Os", 1.499, 0.846, 8.66], ["Os", 1.499, 9.154, 8.66], ["Al", 0.0, 5.0, 12.712]]}, "notes_on_the_results": {"doubts": ["An atom moved by 0.6 Å from the ideal cut, so this has partly rebuilt itself, and may no longer have the named faces or the crystal's packing."]}, "run_times": ["r²SCAN relaxation of a bulk crystal, in VASP (2 atoms): 13 s on 16 vCPUs (AMD EPYC).", "r²SCAN bands of a bulk crystal, in VASP (2 atoms): 427 s on 16 vCPUs (AMD EPYC).", "PBEsol relaxation of a bulk crystal, in VASP, 2 runs (2 atoms): 7 to 10 s each on 16 vCPUs (AMD EPYC, Intel Xeon).", "PBEsol bands of a bulk crystal, in VASP (2 atoms): 176 s on 16 vCPUs (AMD EPYC).", "RPBE relaxation of a bulk crystal, in VASP, 2 runs (2 atoms): 8 to 12 s each on 16 vCPUs (AMD EPYC).", "RPBE bands of a bulk crystal, in VASP (2 atoms): 134 s on 16 vCPUs (Intel Xeon).", "PBEsol bands with spin–orbit coupling of a bulk crystal, in VASP (2 atoms): 697 s on 16 vCPUs (AMD EPYC).", "PBEsol relaxation of a wire, in VASP, which ended unfinished (16 atoms): 515 s on 32 vCPUs (AMD EPYC).", "PBEsol relaxation of a wire, in VASP, 2 runs (16 atoms): 56 to 389 s each on 32 vCPUs (AMD EPYC, Intel Xeon).", "r²SCAN relaxation of a wire, in VASP (16 atoms): 590 s on 32 vCPUs (AMD EPYC).", "r²SCAN single point of a wire, in VASP, 4 runs (16 atoms): 364 to 814 s each on 32 vCPUs (AMD EPYC, Intel Xeon).", "r²SCAN bands of a wire, in VASP (16 atoms): 606 s on 32 vCPUs (AMD EPYC).", "r²SCAN single point of a bulk crystal, in VASP (2 atoms): 49 s on 16 vCPUs (AMD EPYC).", "PBEsol bands of a wire, in VASP (16 atoms): 247 s on 32 vCPUs (AMD EPYC).", "PBEsol single point of a bulk crystal, in VASP (2 atoms): 35 s on 16 vCPUs (AMD EPYC).", "RPBE bands of a wire, in VASP (16 atoms): 330 s on 32 vCPUs (AMD EPYC).", "RPBE single point of a bulk crystal, in VASP (2 atoms): 19 s on 16 vCPUs (AMD EPYC).", "PBEsol bands with spin–orbit coupling of a wire, in VASP (16 atoms): 998 s on 32 vCPUs (AMD EPYC)."]}